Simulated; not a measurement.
{"formula": "VCuSb", "space_group": "P4/nmm", "property": "orbital make-up of the electronic states", "method": {"name": "r²SCAN, with Löwdin's projections of the states", "program": "our DFT code", "known_error": "In our tests on 61 crystals, our DFT code and VASP agreed within 0.05 eV on a centre and 1 point on a share nine times in ten, but another choice of orbitals often changes a share by 10 to 60% of itself, and typically moves a centre by 0.1 eV, or by 0.3 for an early metal's d and 0.7 for a metal's p."}, "notes": ["Our DFT code projects the states on free atoms' orbitals, made orthogonal by Löwdin's method, and our own script averages over energy, so counts and shares are approximate.", "A shell's centre is the mean energy of the middle 80% of its filled states, over all its element's atoms, and its marks are the means around their 10% and 90% points. Its count includes its share of the bonds, so a formally empty shell has one too.", "Energies are from the Fermi level, and states are counted down to −12 eV, or −17 for V 3d, Sb 5s and Sb 5p. A shell may have gaps between its marks, so its centre is a mean and needn't be a level. Weight in a distant band can pull a mark far out, and the centre too.", "Densities of states are of both spins, and are converged to about 5%, except beside narrow peaks and in dips. Those at the Fermi level are averaged over about 0.1 eV, so beside a steep edge they take in its tail.", "The rest of the states lies in shells that aren't named, such as most elements' outer s, or in no orbital, as between the atoms. Most metals' empty p shells aren't projected on, so their neighbours' counts and shares take in part of that weight.", "These states are calculated without spin–orbit coupling, which would split Sb 5p."], "caution": "The crystal's structure or ground state is in some doubt; see the notes after the results.", "values": {"filled_shells": {"V 3d": {"electrons_per_atom": 4.0, "centre_eV": -1.82, "lower_mark_eV": -4.3, "upper_mark_eV": -0.5}, "Cu 3d": {"electrons_per_atom": 9.7, "centre_eV": -3.32, "lower_mark_eV": -4.2, "upper_mark_eV": -2.0}, "Sb 5s": {"electrons_per_atom": 1.7, "centre_eV": -9.69, "lower_mark_eV": -11.3, "upper_mark_eV": -3.5}, "Sb 5p": {"electrons_per_atom": 3.8, "centre_eV": -3.59, "lower_mark_eV": -6.0, "upper_mark_eV": -0.9}}, "states_at_the_fermi_level_per_eV_per_atom": 0.59, "mean_states_per_eV_per_atom_in_ranges_from_the_fermi_level": {"−1.5 to 0 eV": 0.78, "−0.3 to 0 eV": 0.51, "0 to 0.3 eV": 0.45, "0 to 1.5 eV": 0.6}, "shares_at_the_fermi_level_percent": {"V 3d": 53, "Sb 5p": 25, "Cu 3d": 12, "Sb 5s": 3, "the rest": 6}, "states_at_the_fermi_level_per_eV_per_atom_of_its_element": {"V 3d": 0.94, "Cu 3d": 0.22, "Sb 5s": 0.06, "Sb 5p": 0.44}}, "structure": {"origin_choice": 2, "cell": {"a": 3.907, "c": 6.559}, "sites": [["V", "2a", 0.75, 0.25, 0], ["Cu", "2c", 0.25, 0.25, 0.2824], ["Sb", "2c", 0.25, 0.25, 0.6936]], "relaxed_in": "r²SCAN", "starting_structure": "a calculated one from the Alexandria database"}, "ground_state": {"method": "r²SCAN", "program": "our DFT code", "energy_above_hull_meV_per_atom": 44, "magnetic_order": "antiferromagnetic"}, "notes_on_the_results": {"notes": ["Within 1.5 eV of the Fermi level the density of states, per eV and atom and averaged over about 0.1 eV, is highest (1.40) at the upper end of that range. Within 1.5 eV of the Fermi level it is lowest (0.20) at +0.40 eV.", "The remaining notes are on the crystal's structure and ground state.", "Only some starts reach its moments, and DFT often gives such a metal moments that the real one lacks, so this one's may not be real."]}, "run_times": {"this_property": ["Our DFT code, r²SCAN single point with density of states (6 atoms, 486 k-points, 2,890-point k-mesh for the density of states, spin-polarised): 42 s on 16 vCPUs (AMD EPYC)."]}}